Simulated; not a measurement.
{"formula": "SrAu3Zn", "space_group": "I4mm", "property": "relaxed structure and formation energy", "method": {"name": "r²SCAN", "program": "dft", "known_error": "On alloys and other crystals with few anions or none in our tests, it missed measured formation enthalpies by 0.05 eV per atom and volumes by 1.5% on average. Its competing phases and elements may have used any of our builds. Put on one zero, their energies agreed within 0.13 meV per atom in nine of ten, but about one magnetic run in fifty ended in another state."}, "notes": ["A learned potential took the relaxation's first steps, and DFT finished it. No distortion of lower symmetry was looked for, except any that an order of spins or orbitals brings, so the crystal may be unstable against one.", "The values with spin–orbit coupling rest on a further run, with no atom moved. All the others leave it out.", "The hull is built from a list of measured and predicted phases of these elements, in the same method. Most of those were relaxed by a learned potential and then loosely by DFT, which in a few left the potential's cell as it was.", "In our tests the cohesive energies of 22 transition metals missed by 0.4 eV per atom on average, and a compound carries its elements' errors in proportion.", "The states at the Fermi level are averaged over about 0.1 eV.", "A label such as Au1 counts that element's sites, in the structure's order.", "The formation energy is relative to fcc Sr (ferromagnetic in r²SCAN, unlike the real metal; the moments lower that metal by about 8 meV per Sr atom), fcc Au and hcp Zn.", "Our list of phases has no other structure of this formula, so none was compared."], "structure": {"cell": {"a": 4.623, "c": 10.344}, "sites": [["Sr", "2a", 0, 0, 0], ["Au", "2a", 0, 0, 0.3986], ["Au", "4b", 0, 0.5, 0.2435], ["Zn", "2a", 0, 0, 0.6371]], "relaxed_in": "r²SCAN", "before_relaxation": {"source": "a calculated one from the Alexandria database", "space_group": "I4mm", "cell": {"a": 4.689, "c": 10.427}, "sites": [["Sr", "2a", 0, 0, 0], ["Au", "2a", 0, 0, 0.3982], ["Au", "4b", 0, 0.5, 0.244], ["Zn", "2a", 0, 0, 0.6375]]}}, "values": {"formation_energy_eV_per_atom": -0.549, "energy_above_hull_meV_per_atom": 56, "cohesive_energy_eV_per_atom": 3.26, "band_gap_eV": 0.0, "states_at_fermi_level_per_eV_per_atom": 0.38, "unenhanced_sommerfeld_coefficient_mJ_per_K2_per_mol_of_atoms": 0.9, "density_g_per_cm3": 11.17, "volume_Å3_per_atom": 22.11, "magnetic_order": "none", "formation_energy_with_spin_orbit_eV_per_atom": -0.543, "band_gap_with_spin_orbit_eV": 0.0, "states_at_fermi_level_with_spin_orbit_per_eV_per_atom": 0.4, "dimensions_of_bonding": 3, "is_polar": true, "nearest_neighbours_Å": {"Au–Zn": 2.47, "Sr–Au": 3.42}, "neighbours": {"Sr": "12 Au (4 at 3.42, 4 at 3.43 and 4 at 3.52 Å) and 5 Zn (4 at 3.56 and 1 at 3.75 Å)", "Au1": "1 Zn at 2.47 Å, 4 Au at 2.81 Å and 4 Sr at 3.43 Å", "Au2": "2 Zn at 2.56 Å, 2 Au at 2.81 Å and 4 Sr (2 at 3.42 and 2 at 3.52 Å) [4 more Au at 3.27 Å]", "Zn": "5 Au (1 at 2.47 and 4 at 2.56 Å) and 5 Sr (4 at 3.56 and 1 at 3.75 Å)"}, "lowest_mixture_of_other_formulas": [{"formula": "Sr2Au6Zn3", "space_group": "R-3c", "share_of_atoms": 0.733, "formation_energy_eV_per_atom": -0.593, "structure_is_from": "the Materials Project"}, {"formula": "SrAu5", "space_group": "P6/mmm", "share_of_atoms": 0.133, "formation_energy_eV_per_atom": -0.482, "structure_is_from": "the Materials Project"}, {"formula": "SrAu2", "space_group": "Imma", "share_of_atoms": 0.133, "formation_energy_eV_per_atom": -0.793, "structure_is_from": "the Materials Project"}], "energy_above_that_mixture_meV_per_atom": 56}, "notes_on_the_results": {"notes": ["No lower state came from starting with parallel spins."]}, "run_times": {"relaxation_and_ground_state": ["The learned potential PET-MAD, first guess at the structure, which DFT may not use (5 atoms): 17 s on 4 vCPUs (AMD EPYC).", "r²SCAN single point, 5 runs (5 atoms): from 7 s (288 k-points, light settings) to 16 s (864 k-points) on 4 vCPUs (AMD EPYC), summing to 53 s.", "r²SCAN relaxation (5 atoms, 400 k-points, 6 steps): 29 s on 4 vCPUs (AMD EPYC).", "r²SCAN single point with band energies (5 atoms, 400 k-points, bands at 199 k-points): 28 s on 4 vCPUs (AMD EPYC).", "r²SCAN single point with density of states (5 atoms, 243 k-points, 1,944-point k-mesh for the density of states): 24 s on 4 vCPUs (AMD EPYC).", "r²SCAN+SOC single point with density of states (5 atoms, 243 k-points, 1,944-point k-mesh for the density of states): 18 s on 16 vCPUs (AMD EPYC).", "Together these used 15 vCPU-minutes."]}}